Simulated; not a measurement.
{"formula": "HfZrIrPd", "space_group": "F-43m", "property": "Bader charges", "method": {"name": "r²SCAN, with Bader's analysis of the density", "program": "our DFT code", "known_error": "In our tests on over 100 crystals, our DFT code's and VASP's mean charges of an element differed by 0.01 e in the median, and by about 0.3 e at most, in perchlorates, where our DFT code's match a calculation with all the electrons."}, "notes": ["A Bader charge is not an oxidation state: in a salt it's usually smaller, and in an alloy it also counts how the atoms share the space.", "Our own script averages the atoms' charges, and gives any maximum of the density on a bond between two like atoms of a non-metal or metalloid to those atoms.", "Electrons between the atoms, as in an electride, count as an atom's unless the density has a maximum there.", "The values leave out spin–orbit coupling."], "values": {"mean_charges_e": {"Hf": 1.67, "Zr": 1.66, "Ir": -2.14, "Pd": -1.19}, "mean_basin_volumes_Å3": {"Hf": 13.5, "Zr": 13.2, "Ir": 25.2, "Pd": 19.9}}, "structure": {"cell": {"a": 6.595}, "sites": [["Hf", "4a", 0, 0, 0], ["Zr", "4b", 0.5, 0.5, 0.5], ["Ir", "4c", 0.25, 0.25, 0.25], ["Pd", "4d", 0.75, 0.75, 0.75]], "relaxed_in": "r²SCAN", "starting_structure": "a calculated one from the Alexandria database"}, "ground_state": {"method": "r²SCAN", "program": "our DFT code", "energy_above_hull_meV_per_atom": 71, "magnetic_order": "none"}, "run_times": {"this_property": ["Our DFT code, r²SCAN single point with Bader charges (4 atoms, 14×14×14 k-mesh): 17 s on 4 vCPUs (AMD EPYC)."]}}